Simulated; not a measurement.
{"formula": "AlHSe", "space_group": "Pnnm", "property": "relaxed structure and formation energy", "method": {"name": "r²SCAN+rVV10", "program": "dft", "known_error": "On layered crystals in our tests, it missed measured formation enthalpies by 0.08 eV per atom and volumes by 1.9% on average. Its competing phases and elements may have used any of our builds. Put on one zero, their energies agreed within 0.13 meV per atom in nine of ten, but about one magnetic run in fifty ended in another state."}, "notes": ["The hull is built from a list of measured and predicted phases of these elements, in the same method. Most of those were relaxed by a learned potential and then loosely by DFT, which in a few left the potential's cell as it was.", "The formation energy leaves out zero-point energy, which matters with so much hydrogen.", "The formation energy is relative to fcc Al, H₂ molecules and trigonal Se.", "Our list of phases has no other structure of this formula, so none was compared.", "The gap in r²SCAN+rVV10 is typically 20 to 30% too narrow, by our tests."], "structure": {"cell": {"a": 4.972, "b": 11.908, "c": 3.808}, "sites": [["Al", "4g", 0.0135, 0.1612, 0], ["H", "4g", 0.2267, 0.0634, 0], ["Se", "4g", 0.2108, 0.3488, 0]], "relaxed_in": "r²SCAN+rVV10", "before_relaxation": {"source": "a calculated one, made by putting other elements into a structure from the Materials Project or the Crystallography Open Database and relaxing it with the learned potential PET-OMat", "space_group": "Pnnm", "cell": {"a": 5.176, "b": 13.603, "c": 3.822}, "sites": [["Al", "4g", 0.0599, 0.1727, 0], ["H", "4g", 0.2495, 0.0814, 0], ["Se", "4g", 0.2625, 0.3358, 0]]}}, "values": {"formation_energy_eV_per_atom": -0.556, "energy_above_hull_meV_per_atom": 32, "cohesive_energy_eV_per_atom": 3.48, "band_gap_eV": 3.53, "gap_is_direct": false, "least_direct_gap_eV": 3.63, "density_g_per_cm3": 3.15, "volume_Å3_per_atom": 18.79, "magnetic_order": "none", "dimensions_of_bonding": 2, "is_polar": false, "nearest_neighbours_Å": {"Al–H": 1.57, "Al–Se": 2.43}, "neighbours": {"Al": "1 H at 1.57 Å and 3 Se (2 at 2.43 and 1 at 2.44 Å) [AlHSe₃ tetrahedron, angles 103 to 114°]", "H": "1 Al at 1.57 Å", "Se": "3 Al (2 at 2.43 and 1 at 2.44 Å)"}, "shortest_distances_of_other_pairs_Å": {"Al–Al": 3.78}, "lowest_mixture_of_other_formulas": [{"formula": "Al2Se3", "space_group": "Pnma", "share_of_atoms": 0.556, "formation_energy_eV_per_atom": -0.996, "structure_is_by_analogy": true}, {"formula": "AlH3", "space_group": "R-3c", "share_of_atoms": 0.444, "formation_energy_eV_per_atom": -0.079, "structure_is_from": "the Materials Project"}], "energy_above_that_mixture_meV_per_atom": 32}, "notes_on_the_results": {"notes": ["DFT reaches this structure both by itself and after a learned potential has taken the relaxation's first steps. No distortion of lower symmetry was looked for, except any that an order of spins or orbitals brings, so the crystal may be unstable against one.", "Through its 1 H and 3 Se, Al shares corners with 6 Al (Al–Se–Al 102 to 103°).", "The strongest bonds, judged by their lengths, form layers, and the shortest contact between those is H–H at 2.71 Å. Between atoms other than H it is Al–Al at 3.84 Å.", "The Al₂Se₃ in the mixture lies 5 meV per atom below a measured form, which is in space group Cc (COD 2310488).", "No moments survive from a start with parallel spins.", "The band gap is indirect, from Γ to a point near k = (0, 0, 0.43). The least direct gap lies at Γ. Here k is in the reciprocal axes of the conventional cell."]}, "run_times": {"relaxation_and_ground_state": ["The learned potential PET-MAD, first guess at the structure, which DFT may not use (12 atoms): 16 s on 4 vCPUs (Intel Xeon).", "r²SCAN+rVV10 single point, 2 runs (12 atoms, 40 k-points, spin-polarised): 11 s each on 4 vCPUs (Intel Xeon).", "r²SCAN+rVV10 relaxation, 3 runs (12 atoms): from 6 s (24 k-points, 4 steps) to 26 s (40 k-points, 9 steps) on 4 vCPUs (Intel Xeon), summing to 49 s.", "r²SCAN+rVV10 relaxation (12 atoms, 160 k-points, 2 steps): 8 s on 16 vCPUs (Intel Xeon).", "r²SCAN+rVV10 single point with band energies (12 atoms, 40 k-points, bands at 87 k-points): 10 s on 16 vCPUs (Intel Xeon).", "r²SCAN+rVV10 single point with band energies (12 atoms, 40 k-points, bands at 16 k-points): 6 s on 4 vCPUs (Intel Xeon).", "Together these used 11 vCPU-minutes."]}}